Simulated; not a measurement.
{"formula": "HfRhAs", "space_group": "Pnma", "property": "Bader charges", "method": {"name": "r²SCAN, with Bader's analysis of the density", "program": "our DFT code", "known_error": "In our tests on over 100 crystals, our DFT code's and VASP's mean charges of an element differed by 0.01 e in the median, and by about 0.3 e at most, in perchlorates, where our DFT code's match a calculation with all the electrons."}, "notes": ["A Bader charge is not an oxidation state: in a salt it's usually smaller, and in an alloy it also counts how the atoms share the space.", "Our own script averages the atoms' charges, and gives any maximum of the density on a bond between two like atoms of a non-metal or metalloid to those atoms.", "Electrons between the atoms, as in an electride, count as an atom's unless the density has a maximum there.", "The values leave out spin–orbit coupling."], "caution": "The crystal's structure or ground state is in some doubt; see the notes after the results.", "values": {"mean_charges_e": {"Hf": 1.69, "Rh": -0.73, "As": -0.96}, "mean_basin_volumes_Å3": {"Hf": 13.4, "Rh": 17.3, "As": 17.8}}, "structure": {"cell": {"a": 6.578, "b": 3.901, "c": 7.565}, "sites": [["Hf", "4c", 0.03, 0.25, 0.185], ["Rh", "4c", 0.1421, 0.25, 0.5646], ["As", "4c", 0.2527, 0.25, 0.8787]], "relaxed_in": "r²SCAN", "starting_structure": "a calculated one from the Open Quantum Materials Database"}, "ground_state": {"method": "r²SCAN", "program": "our DFT code", "energy_above_hull_meV_per_atom": 17, "magnetic_order": "none"}, "notes_on_the_results": {"notes": ["The remaining notes are on the crystal's structure and ground state.", "The crystal lies 17 meV per atom above another structure of this formula, one from Alexandria in space group F-43m.", "The ground state's bands, in r²SCAN, touch or overlap only slightly, and that functional can close a real gap."]}, "run_times": {"this_property": ["Our DFT code, r²SCAN single point with Bader charges (12 atoms, 200 k-points): 45 s on 4 vCPUs (AMD EPYC)."]}}